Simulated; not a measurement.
{"formula": "MnAl2O4", "space_group": "Fd-3m", "property": "the elastic constants, and the bulk, shear and Young's moduli", "method": {"name": "small strains, starting from the crystal as relaxed in MS2", "program": "VASP 6.6.1", "run_in": "MS2", "as_run": ["VASP strained the relaxed crystal, in MS2."], "in_general": "The cell is strained slightly along each independent direction, its atoms are relaxed, and the elastic constants are read from the stresses, in the ground state's own method and magnetic order. The moduli are Hill's means for a dense polycrystal at 0 K. They say how a perfect crystal gives at first, and nothing of when it yields or breaks. Our DFT code, VASP or ABINIT gives the forces and stresses, and our own scripts fit the constants to them. Outside our DFT code they also relax the atoms, and they correct VASP's stress for its cutoff."}, "notes": ["VASP strained the relaxed crystal, in MS2."], "values": {"bulk_modulus_in_GPa": 197, "shear_modulus_in_GPa": 78, "Young's_modulus_in_GPa": 207}, "structure": {"origin_choice": 2, "cell": {"a": 8.192}, "sites": [["Mn", "8a", 0.125, 0.125, 0.125], ["Al", "16d", 0.5, 0.5, 0.5], ["O", "32e", 0.2663, 0.2663, 0.2663]], "relaxed_in": "MS2", "starting_structure": "a calculated one from the Materials Project"}, "notes_on_the_results": {"notes": ["Elastic constants in GPa (atoms relaxed under strains of about 1%): C₁₁ = 273, C₁₂ = 159, C₄₄ = 96.0.", "A polycrystal, by Hill's mean: bulk modulus 197 GPa, shear modulus 78.0 GPa, Young's modulus 207 GPa, Poisson's ratio 0.32."]}, "run_times": {"this_calculation": ["The learned potential PET-OMat, finite-difference Hessian to precondition DFT's relaxation, 3 runs (14 atoms): 11 to 13 s each on 4 vCPUs (AMD EPYC), summing to 36 s.", "VASP, MS2 relaxation in a fixed cell for the elastic constants, 3 runs (14 atoms, 5×5×5 k-mesh, spin-polarised): from 5.5 min (2 steps) to 14 min (4 steps) on 16 vCPUs (AMD EPYC), summing to 32 min.", "Together these used 8.6 vCPU-hours."]}}